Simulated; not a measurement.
{"formula": "Ni2ZrAl", "space_group": "Fm-3m", "property": "relaxed structure and ground state", "method": {"name": "AM05", "program": "VASP 6.6.1", "in_general": "The crystal is relaxed with density functional theory in VASP, a plane-wave PAW code, using AM05, a GGA functional, with spin. DFT starts from a learned potential's guess (PET-MAD or PET-OMat) where that lies near the starting structure, and from the starting structure too where the guess goes far. A few collinear magnetic orders are tried wherever a moment survives, and the relaxation keeps the starting symmetry unless such an order lowers it. All this is at 0 K, for perfectly ordered crystals, without zero-point energy, spin–orbit coupling, a Hubbard U or long-range dispersion forces. VASP gives the energies, forces and stresses, and our own optimiser moves the atoms and the cell, with the stress corrected for the finite cutoff."}, "structure": {"cell": {"a": 6.053}, "sites": [["Ni", "8c", 0.25, 0.25, 0.25], ["Zr", "4a", 0, 0, 0], ["Al", "4b", 0.5, 0.5, 0.5]], "relaxed_in": "AM05", "starting_structure": "a calculated one from the Materials Project", "before_relaxation": {"space_group": "Fm-3m", "cell": {"a": 6.08}, "sites": [["Ni", "8c", 0.25, 0.25, 0.25], ["Zr", "4a", 0, 0, 0], ["Al", "4b", 0.5, 0.5, 0.5]]}}, "values": {"volume_Å3_per_atom": 13.86, "density_g_per_cm3": 7.05, "band_gap_eV": 0.0, "magnetic_order": "none"}, "notes_on_the_results": {"notes": ["Relaxed Ni₂ZrAl: space group Fm-3m, 4 atoms in the primitive cell, 13.86 Å³ per atom, 7.05 g/cm³", "Neighbours: Ni has 4 Al at 2.62 Å, 4 Zr at 2.62 Å and 6 Ni at 3.03 Å. Zr has 8 Ni at 2.62 Å and 6 Al at 3.03 Å. Al has 8 Ni at 2.62 Å and 6 Zr at 3.03 Å.", "Elemental Zr couldn't be calculated in AM05, so there is no formation energy.", "Magnetism: no moments. No lower state came from starting with parallel or opposed spins.", "Band gap (AM05): none, so it is a metal. The density of states at the Fermi level, averaged over about 0.1 eV, is 0.83 per eV per atom."]}, "run_times": {"this_calculation": ["VASP, AM05 single point, 9 runs (light settings): from 14 s (4 atoms, 8×8×8 k-mesh) to 80 s (8 atoms, 216 k-points, spin-polarised) on 16 vCPUs, summing to 5.7 min.", "The learned potential PET-OMat, finite-difference Hessian to precondition DFT's relaxation, 2 runs (4 atoms): 9 to 11 s each on 4 vCPUs (Intel Xeon).", "VASP, AM05 relaxation, 2 runs (4 atoms, 3 steps): 76 s (7×7×7 k-mesh) and 96 s (2,000 k-points) on 16 vCPUs (AMD EPYC).", "VASP, AM05 single point with band energies (4 atoms, 9×9×9 k-mesh, bands at 72 k-points): 41 s on 16 vCPUs (AMD EPYC).", "Together these used 2.5 vCPU-hours."]}}